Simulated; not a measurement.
{"formula": "MgRh", "space_group": "C2/m", "property": "electric field gradients and quadrupole couplings", "method": {"name": "r²SCAN", "program": "dft", "known_error": "In our tests on 74 crystals, 83 quadrupole couplings of various elements lay typically 10% from the measured ones, and within 25% four times in five, though small ones can be far off."}, "notes": ["The gradients are for atoms at rest. Vzz is the tensor's principal value of largest size. A coupling is the size of eQVzz/h, for the isotope's tabulated quadrupole moment Q (Stone, IAEA, INDC(NDS)-0833, 2021)."], "caution": "Some of these results are doubtful; see the notes after them.", "structure": {"cell": {"a": 9.828, "b": 2.906, "c": 4.573, "beta": 111.07}, "sites": [["Mg", "4i", 0.1097, 0, 0.3072], ["Rh", "4i", 0.3602, 0, 0.1835]], "relaxed_in": "r²SCAN", "starting_structure": "a calculated one from the Alexandria database"}, "values": {"sites": {"Mg": {"Vzz_1e21_V_per_m2": -1.17, "asymmetry": 0.21, "Vzz_axis": "at 46° to its shortest bond (to Rh)", "isotope": "25Mg", "quadrupole_coupling_size_MHz": 5.63, "highest_NQR_line_MHz": 1.68}, "Rh": {"Vzz_1e21_V_per_m2": 2.99, "asymmetry": 0.39}}}, "ground_state": {"method": "r²SCAN", "program": "dft", "energy_above_hull_meV_per_atom": 52, "magnetic_order": "none"}, "notes_on_the_results": {"notes": ["At Rh, a coarser mesh of k-points may change the gradient by up to a quarter, or by 0.04 × 10²¹ V/m² where it is small.", "The remaining notes are on the crystal's structure and ground state.", "The crystal lies 52 meV per atom above another structure of this formula, a measured one (COD 1539836) in space group Pm-3m."]}, "run_times": {"this_property": ["r²SCAN single point with electric field gradients, 2 runs (4 atoms): 10 s (7,290 k-points) and 18 s (17,496 k-points) on 16 vCPUs (AMD EPYC)."]}}